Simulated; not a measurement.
{"formula": "La4Ge2Bi", "space_group": "I-42d", "property": "Bader charges", "method": {"name": "r²SCAN, with Bader's analysis of the density", "program": "our DFT code", "known_error": "In our tests on over 100 crystals, our DFT code's and VASP's mean charges of an element differed by 0.01 e in the median, and by about 0.3 e at most, in perchlorates, where our DFT code's match a calculation with all the electrons."}, "notes": ["A Bader charge is not an oxidation state: in a salt it's usually smaller, and in an alloy it also counts how the atoms share the space.", "Our own script averages the atoms' charges, and gives any maximum of the density on a bond between two like atoms of a non-metal or metalloid to those atoms.", "Electrons between the atoms, as in an electride, count as an atom's unless the density has a maximum there.", "The values leave out spin–orbit coupling."], "caution": "The crystal's structure or ground state is in some doubt; see the notes after the results.", "structure": {"cell": {"a": 9.619, "c": 9.484}, "sites": [["La", "16e", 0.0669, 0.1738, 0.3195], ["Ge", "8d", 0.3684, 0.25, 0.125], ["Bi", "4a", 0, 0, 0]], "relaxed_in": "r²SCAN", "starting_structure": "a calculated one from the Alexandria database"}, "values": {"mean_charges_e": {"La": 1.36, "Ge": -1.9, "Bi": -1.62}, "mean_basin_volumes_Å3": {"La": 25.7, "Ge": 36.8, "Bi": 43.2}}, "ground_state": {"method": "r²SCAN", "program": "our DFT code", "energy_above_hull_meV_per_atom": 21, "magnetic_order": "ferromagnetic", "kind_of_order_is_decided_in_this_method": false}, "notes_on_the_results": {"notes": ["The remaining notes are on the crystal's structure and ground state.", "The magnetic order is undecided, since the lowest states are too close to rank with confidence. DFT often gives a metal weak moments that the real one lacks, so this one's may not be real."]}, "run_times": {"this_property": ["Our DFT code, r²SCAN single point with Bader charges (14 atoms, 6×6×6 k-mesh, spin-polarised): 75 s on 16 vCPUs (AMD EPYC)."]}}